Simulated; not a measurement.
{"formula": "CdFeI4", "space_group": "I-4", "property": "relaxed structure and formation energy", "method": {"name": "r²SCAN+U+rVV10 (U = 2.5 eV on Fe)", "program": "our DFT code", "known_error": "On oxides and halides with a U in our tests, it missed measured formation enthalpies by 0.03 eV per atom and volumes by 2% on average. Its competing phases and elements may have used any of our builds. Put on one zero, their energies agreed within 0.13 meV per atom in nine of ten, but about one magnetic run in fifty ended in another state."}, "notes": ["A learned potential took the relaxation's first steps, and DFT finished it. No distortion of lower symmetry was looked for, except any that an order of spins or orbitals brings, so the crystal may be unstable against one.", "The values with spin–orbit coupling rest on a further run, with no atom moved and the spins started along c. All the others leave it out. In our tests on six compounds, our DFT code and VASP differed by 0.01 eV per atom on average in the coupling's effect on the formation energy.", "The hull is built from a list of measured and predicted phases of these elements, in the same method. Most of those were relaxed by a learned potential and then loosely by DFT, which in a few left the potential's cell as it was.", "The energies of the metals with a U, and of O₂, F₂ and Cl₂, each have a shift that is fitted to measured formation enthalpies.", "The formation energy is relative to hcp Cd, Fe's fitted energy and solid I₂.", "Our list of phases has no other structure of this formula, so none was compared.", "Its gap is called direct or indirect in the zone of the magnetic cell, which is twice as large as the crystal's primitive cell and folds its bands.", "In our tests on five chlorides and bromides, the gap in r²SCAN with a U was up to 1.5 eV too narrow.", "With spin–orbit coupling a gap in r²SCAN+U+rVV10 is usually too narrow, so it needn't be nearer the real one than the gap without.", "r²SCAN+U+rVV10 can choose the wrong magnetic order, or give one to a crystal that really has none."], "caution": "Some of these results are doubtful; see the notes after them.", "values": {"formation_energy_eV_per_atom": -0.531, "energy_above_hull_meV_per_atom": 39, "band_gap_eV": 2.5, "gap_is_direct": true, "least_direct_gap_eV": 2.5, "density_g_per_cm3": 4.78, "volume_Å3_per_atom": 39.14, "magnetic_order": "antiferromagnetic", "kind_of_order_is_decided_in_this_method": true, "net_moment_μB_per_formula_unit": 0.0, "formation_energy_with_spin_orbit_eV_per_atom": -0.516, "band_gap_with_spin_orbit_eV": 2.28, "dimensions_of_bonding": 3, "is_polar": false, "nearest_neighbours_Å": {"Fe–I": 2.66, "Cd–I": 2.8}, "neighbours": {"Cd": "4 I at 2.80 Å [CdI₄ tetrahedron]", "Fe": "4 I at 2.66 Å [FeI₄ tetrahedron]", "I": "1 Fe at 2.66 Å and 1 Cd at 2.80 Å (Fe–I–Cd 105°)"}, "lowest_mixture_of_other_formulas": [{"formula": "CdI2", "space_group": "P6_3mc", "share_of_atoms": 0.5, "formation_energy_eV_per_atom": -0.71, "structure_is_from": "the Materials Project"}, {"formula": "FeI2", "space_group": "C2/m", "share_of_atoms": 0.5, "formation_energy_eV_per_atom": -0.431, "structure_is_from": "the Materials Project"}], "energy_above_that_mixture_meV_per_atom": 39}, "structure": {"cell": {"a": 6.209, "c": 12.182}, "sites": [["Cd", "2a", 0, 0, 0], ["Fe", "2c", 0, 0.5, 0.25], ["I", "8g", 0.2356, 0.2339, 0.3719]], "relaxed_in": "r²SCAN+U+rVV10 (U = 2.5 eV on Fe)", "before_relaxation": {"source": "a calculated one, made by putting other elements into a structure from the Materials Project or the Crystallography Open Database and relaxing it with the learned potential PET-OMat", "space_group": "I-4", "cell": {"a": 6.691, "c": 12.023}, "sites": [["Cd", "2a", 0, 0, 0], ["Fe", "2c", 0, 0.5, 0.25], ["I", "8g", 0.2302, 0.2665, 0.3696]]}}, "notes_on_the_results": {"notes": ["Through its 4 I, Cd shares corners with 4 Fe. Through its 4 I, Fe shares corners with 4 Cd.", "Occupations of the d shells' natural orbitals, out of 1 for each spin, with U = 2.5 eV on Fe: Fe, majority 1.00 × 5 and minority 0.98, 0.11 × 2, 0.07, 0.05.", "The electrons with a U may settle in several states, and this is the lowest that a search found in this cell."]}, "run_times": {"relaxation_and_ground_state": ["Our DFT code, r²SCAN+U+rVV10 single point, 15 runs (spin-polarised): from 7 s (6 atoms, 32 k-points) to 44 s (12 atoms, 54 k-points, light settings) on 4 vCPUs, summing to 4.5 min.", "Our DFT code, r²SCAN+U+rVV10 search for the lowest filling of the orbitals, 2 runs (spin-polarised, light settings): 23 s (12 atoms, 8 k-points) and 30 s (6 atoms, 16 k-points) on 4 vCPUs (AMD EPYC 9R45).", "Our DFT code, r²SCAN+U+rVV10 relaxation, 3 runs (6 atoms, spin-polarised): from 41 s (36 k-points, 2 steps) to 69 s (6×6×6 k-mesh, 2 steps) on 4 vCPUs (Intel Xeon), summing to 2.5 min.", "Our DFT code, r²SCAN+U+rVV10 relaxation, 2 runs (spin-polarised, 2 steps): 4 s (6 atoms, 200 k-points) and 5 s (12 atoms, 108 k-points) on one H100 GPU.", "Our DFT code, r²SCAN+U+rVV10 single point (6 atoms, 32 k-points, light settings): 20 s on 4 vCPUs (Intel Xeon 6975P-C).", "Our DFT code, r²SCAN+U+rVV10 single point with band energies (12 atoms, 108 k-points, bands at 113 k-points, spin-polarised): 6 s on one H100 GPU.", "Our DFT code, r²SCAN+U+rVV10 single point with band energies (12 atoms, 108 k-points, bands at 60 k-points, spin-polarised): 2.2 min on 4 vCPUs (AMD EPYC 9R45).", "Our DFT code, r²SCAN+U+rVV10 single point with band energies (12 atoms, 18 k-points, bands at 11 k-points, spin-polarised): 17 s on 16 vCPUs (Intel Xeon).", "Our DFT code, r²SCAN+U+rVV10+SOC single point with band energies, 2 runs (12 atoms, 18 k-points): 1.9 min (bands at 11 k-points) and 23 min (with a search for the band edges over many further k-points) on 16 vCPUs.", "Together these used 7.5 vCPU-hours and 15 s of an H100."]}}